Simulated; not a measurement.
{"formula": "Pd5InSe", "space_group": "P4/mmm", "property": "surface energy and work function", "of": {"face": "(1 0 1)", "terminations": ["Pd, with Pd at 0.78 Å and Pd at 0.98 Å beneath it as cut", "Pd, with Pd at 0.20 Å and InSe at 0.98 Å beneath it as cut"]}, "method": {"name": "r²SCAN on a slab", "program": "dft", "known_error": "In our r²SCAN tests, work functions were 0.2 eV too low on average and up to 0.7 (37 faces of 16 crystals), and five elements' mean surface energies within 21% of measurement; compounds' are untested."}, "notes": ["The surface stress is rough: in our test on one face of a metal, it went from 0.8 to 1.9 N/m with the mesh and the thickness.", "The cut breaks 27.3 Pd–Pd (2.82 to 3.13 Å), 12.1 Pd–In (2.82 to 2.86 Å) and 6.1 Pd–Se (2.56 Å) bonds per nm², for the two new faces together.", "The slab's two sides differ, so its energy and stress are their means, and any pair of numbers is in the order of the terminations.", "The slab is bare and stoichiometric. A learned potential (PET-OMat) chose its cut and starting positions, from which r²SCAN relaxed it, with its middle held. A reconstruction may have been missed, and no other thickness was tried."], "values": {"mean_surface_energy_J_per_m2": 1.14, "work_function_eV": [4.23, 4.52], "mean_tensile_surface_stress_averaged_over_directions_N_per_m": 0.1, "outer_atoms_move_out_from_slab_middle_A": [{"Pd": -0.27}, {"Pd": -0.16}]}, "structure": {"cell": {"a": 4.048, "c": 7.064}, "sites": [["Pd", "1a", 0, 0, 0], ["Pd", "4i", 0, 0.5, 0.2788], ["In", "1c", 0.5, 0.5, 0], ["Se", "1b", 0, 0, 0.5]], "relaxed_in": "r²SCAN", "starting_structure": "a calculated one from the Materials Project", "slab": {"atoms": 28, "thickness_A": 14.0, "surface_cell": {"a": 4.05, "b": 8.14, "gamma": 90.0}}}, "ground_state": {"method": "r²SCAN", "program": "dft", "energy_above_hull_meV_per_atom": 1, "magnetic_order": "none"}, "notes_on_the_results": {"notes": ["Another cut of this face gives 1.09 J/m²."]}, "run_times": {"this_property": ["The learned potential PET-OMat, first guess at the structure, which DFT may not use (7 atoms): 12 s on 4 vCPUs (AMD EPYC).", "The learned potential PET-OMat, screening and relaxations of candidate slabs, 3 runs (at most 112 atoms): from 40 s (1 face) to 4.7 min (13 faces) on 16 vCPUs (AMD EPYC), summing to 6.1 min.", "r²SCAN relaxation in a fixed cell, 5 runs (cell with vacuum): from 33 s (28 atoms, 49 k-points, 5 steps) to 3.2 min (56 atoms, 25 k-points, 10 steps) on 16 vCPUs (AMD EPYC), summing to 8.0 min.", "r²SCAN single point, 8 runs: from 10 s (14 atoms, 10×10×10 k-mesh) to 1.9 min (28 atoms, 98 k-points, cell with vacuum) on 16 vCPUs (AMD EPYC), summing to 7.3 min.", "r²SCAN single point, 2 runs (7 atoms): 42 s (1,904 k-points) and 60 s (1,862 k-points) on 4 vCPUs (AMD EPYC).", "Together these used 5.8 vCPU-hours.", "These runs were for 5 cuts of its faces together."]}}